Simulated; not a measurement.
{"formula": "CeYAsO2", "space_group": "I4mm", "property": "a calculation that gave no result", "of": {"calculation": "a core-hole calculation", "settings": {"element": "Y", "functional": "hse06"}}, "method": {"name": "a core-hole calculation in HSE06, for the crystal as relaxed in r²SCAN", "program": "dft"}, "caution": "The crystal's structure or ground state is in some doubt; see the notes after the results.", "structure": {"cell": {"a": 3.824, "c": 12.193}, "sites": [["Ce", "2a", 0, 0, 0], ["Y", "2a", 0, 0, 0.3023], ["As", "2a", 0, 0, 0.6466], ["O", "4b", 0, 0.5, 0.3991]], "relaxed_in": "r²SCAN", "starting_structure": "a calculated one from the Alexandria database"}, "ground_state": {"method": "r²SCAN", "program": "dft", "energy_above_hull_meV_per_atom": 55, "magnetic_order": "none"}, "notes_on_the_results": {"notes": ["The DFT code gave no binding energy, since with the hole the supercell's moments or occupations changed by more than it allows for a hole.", "The remaining notes are on the crystal's structure and ground state.", "In r²SCAN, a gap as narrow as this crystal's is often half the real one, or less."]}, "run_times": {"this_calculation": ["HSE06 single point (5 atoms, 72 k-points): 17 s on 16 vCPUs (AMD EPYC).", "r²SCAN DFPT permittivity and Born charges with their ground state (5 atoms, 400 k-points, 800-point k-mesh for the field's response in a reduced basis, 5,200-point k-mesh for the sum of the electric susceptibility): 1.7 min on 16 vCPUs (AMD EPYC).", "HSE06 ΔSCF core-level binding energy from a ground state and a spin-polarised core-hole run, with its final state rejected (45 atoms, 2×2×2 k-mesh): 2.3 h on 16 vCPUs (AMD EPYC).", "Together these used 38 vCPU-hours."]}}